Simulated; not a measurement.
{"formula": "Zn2TeSe", "space_group": "R3m", "property": "point defect", "of": {"defect": "Yb on Zn's site", "site": ["Zn", "3a", 0, 0, 0.4894]}, "method": {"name": "r²SCAN+rVV10 supercell at one k-point, searched from several starting structures in PBEsol, corrected for its size, and set against HSE06's band edges", "program": "VASP 6.6.1, with our DFT code for the band edges and the permittivity, and pydefect 0.10.1 for the correction", "known_error": "Levels of a 4f shell weren't checked against measurement, but in r²SCAN Eu's lay 1.1 and 2.9 eV nearer the valence band, in two crystals, than an empirical model of spectra puts them; formation energies were 0.5 eV off for Schottky and Frenkel pairs, nearly all in halides, and a like calculation of neutral oxygen vacancies was 0.8 eV off."}, "notes": ["Charges from +2 to −2 were calculated, in a supercell of 48 atoms whose images lie 11.0 Å apart. There, at one mean-value k-point, away from Γ, VASP relaxed 16 defect structures with PBEsol, and then, with r²SCAN+rVV10, the best at each charge that the defect held. A relaxation stops, often at its first step in the second functional, once it is predicted to gain under 4 meV more in the first or 8 meV in the second, and that gain is counted. One that runs out of steps may have up to 50 meV left. The size correction (after Kumagai and Oba) uses a static permittivity of 10.0 to 10.2 by axis. Of two sites it is on the one that is lowest at a charge of 0, by 0.66 eV in PBEsol. Its other charges were started only there, and on another site its levels may differ.", "An electron that might trap itself beside it wasn't sought. Only the nearest neighbours are listed, so longer bonds may be left out.", "The remaining notes are on the crystal's structure and ground state.", "Without spin–orbit coupling, a narrow gap in r²SCAN+rVV10 of a compound of Sb, Te, Hg or Tl can be too wide as well as too narrow.", "With spin–orbit coupling a gap in r²SCAN+rVV10 is usually too narrow, so it needn't be nearer the real one than the gap without."], "caution": "Some of these results are doubtful; see the notes after them.", "values": {"stable_charges": null, "transition_levels": null, "formation_energy_with_fermi_level_at_valence_band_top_eV": null, "formation_energy_with_fermi_level_in_mid_gap_eV": null}, "structure": {"cell": {"a": 4.151, "c": 20.311}, "sites": [["Zn", "3a", 0, 0, 0], ["Zn", "3a", 0, 0, 0.4894], ["Te", "3a", 0, 0, 0.6189], ["Se", "3a", 0, 0, 0.1201]], "relaxed_in": "r²SCAN+rVV10", "starting_structure": "a calculated one from the Materials Project"}, "ground_state": {"method": "r²SCAN+rVV10", "program": "our DFT code", "energy_above_hull_meV_per_atom": 31, "magnetic_order": "none"}, "notes_on_the_results": {"notes": ["The band edges are HSE06's, by our DFT code, 1.5 eV apart. Aligned by the mean electrostatic potential, HSE06's valence-band top lies 0.26 eV below r²SCAN+rVV10's, and its conduction-band bottom 0.26 eV above r²SCAN+rVV10's, whose gap is 1.02 eV with the supercell's settings. These values leave out spin–orbit coupling, which narrows the ground state's gap by 0.26 eV. Unless it is said below, a deep level stays put while those edges move, so its depth changes by that edge's shift.", "The defect's levels aren't settled, since at a charge of +2, −1 and −2 a run didn't finish or didn't settle.", "The study goes on without counting those runs of the defect, so none of the numbers below is settled. That leaves no calculated state at a charge of +2, −1 and −2, though one there may be stable. It may lie far lower, so any formation energy below may be far too high, and any charge beyond those that were calculated is a guess. As the Fermi level rises through the gap, the defect's charge goes from +1 to 0. (+1/0) isn't settled: at a charge of 0, a further electron may well be held like the one before it, but this method can't show by how much. It isn't known whether the defect can turn negative.", "At a charge of 0, it has 3 Se at 2.75 Å and 1 Te at 2.96 Å, where Zn had 3 Se at 2.51 Å and 1 Te at 2.63 Å. At a charge of +1 the defect has the trapped hole. 100% of its orbital is on one Yb. The Yb's 3 bonds to Se, of 2.75 Å, lengthen by 0.02 Å, and its bond to Te, of 2.96 Å, hardly changes.", "Formation energy, not settled: 0.30 eV with the Fermi level in mid-gap (−0.47 eV at the valence-band top and 1.05 eV or less at the conduction-band bottom), under the conditions of growth that favour the defect most, with chemical potentials, counted from the elements at 0 K, of −2.93 eV for Yb and 0.00 eV for Zn, in equilibrium with solid ZnSe from the Materials Project and solid YbSe from the Materials Project. Where the energy is below zero, the defect would form until it had moved the Fermi level. These energies put the crystal 31 meV per atom above its competing phases of other formulas, so it is taken as level with them, which narrows the chemical potentials' range or fixes them.", "At a charge of +2, 0, −1 and −2 at least one starting structure didn't settle, or rearranged the whole cell, and is left out. Where Yb has a partly filled d or f shell, its levels are less sure, since r²SCAN misplaces such a shell. Spin–orbit coupling is left out, though it is strong in the f shell of Yb.", "These further numbers aren't settled. By r²SCAN+rVV10's own states, at +1, 0 and −2, without the trapped one, (+1/0) lies 0.14 eV above the valence-band top. A carrier in a wide orbital is counted from its band edge there, and moves with it from r²SCAN to HSE06. The energy of so spread a hole depends on the cell. At its one k-point, the perfect crystal's highest filled level lies 0.26 eV below the valence-band top.", "The remaining notes are on the crystal's structure and ground state.", "Another structure of this formula, one from Alexandria in space group I-42d, lies 17 meV per atom below the crystal."]}, "run_times": {"this_property": ["Our DFT code, r²SCAN single point, 2 runs (4 atoms): 4 s (108 k-points) and 7 s (392 k-points) on 4 vCPUs.", "Our DFT code, r²SCAN single point with band energies, 3 runs (4 atoms): from 5 s (108 k-points, bands at 68 k-points) to 9 s (108 k-points, bands at 3 k-points) on 4 vCPUs, summing to 19 s.", "Our DFT code, HSE06 single point (4 atoms, 196 k-points): 26 s on 16 vCPUs (Intel Xeon).", "Our DFT code, r²SCAN DFPT Γ-point phonons, permittivity and Born charges with their ground state (4 atoms, 256 k-points, 864-point k-mesh for the density and further k-points of its own for the field's response): 2.5 min on 4 vCPUs (Intel Xeon Platinum 8488C).", "pydefect, finite-size charge corrections, 16 runs: 2 to 3 s each on 4 vCPUs (AMD EPYC), summing to 41 s.", "Its runs, timed or not, include those on the perfect crystal, and any on an element, but not those behind its hull of competing phases."]}}